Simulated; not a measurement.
{"formula": "Sc3CuAl3Ge2", "space_group": "P-62m", "property": "optical response and colour of a metal", "method": {"name": "r²SCAN", "program": "dft", "known_error": "In our tests on 21 metals, its reflectance near 633 nm missed the measured one by 4 percentage points in the median, but by 19 to 28 in copper, TiN and AuAl₂, and in an earlier test by 38 in VN."}, "notes": ["The spectrum is that of independent particles, without local fields or spin–orbit coupling. The free electrons' damping isn't calculated, but taken as 0.1 eV. The transitions between bands are smeared by 0.1 eV, and their lifetimes, which would smooth peaks and dips, are left out.", "A reflectance is a flat surface's at normal incidence, and the colour is that of its mirror reflection in daylight. They and ε are means over polarisations. The film is free-standing and has that mean ε, and the sunlight is AM1.5G. The sphere is far smaller than the wavelength, and a value for a range is a mean over photon energy.", "The lowest plasmon is taken as the first energy at which ε₁ rises through zero with an ε₂ under 2, or under 5 if that zero is sharp. The strongest peak of energy loss can lie far higher. Over 8 eV ε₁ often grazes zero, so the plasmon can be many eV wide, and another zero could have counted. Its energy hasn't been tested against measurement."], "values": {"unscreened_plasma_energy_of_free_electrons_eV": 3.52, "least_unscreened_plasma_energy_over_polarisations_eV": 2.89, "polarisation_of_plasmon_and_onset": "across c", "lowest_plasmon_eV": 16.01, "interband_onset_eV": null, "reflectance_percent": {"450 nm": 51, "550 nm": 55, "633 nm": 56, "650 nm": 56}, "permittivity_at_633_nm": {"ε1": 2.3, "ε2": 26}, "interband_ε2": {"0.5 eV": 27, "0.75 eV": 18, "1 eV": 23, "1.25 eV": 29, "1.5 eV": 29, "2 eV": 25, "3 eV": 15, "5 eV": 10}, "colour_CIELAB": {"L*": 78, "a*": 1, "b*": 3, "C*": 3}, "sunlight_absorbed_by_an_opaque_piece_percent": 45, "daylight_through_a_10_nm_film_percent": 20, "width_of_hyperbolic_range_eV": 0.0, "absorption_of_a_small_sphere_in_water_um2_per_um3": {"400 to 700 nm": 13, "700 to 1350 nm": 4.1}, "mean_interband_ε2_from_800_to_2500_nm": 25}, "structure": {"cell": {"a": 6.717, "c": 3.954}, "sites": [["Sc", "3f", 0.4039, 0, 0], ["Cu", "1a", 0, 0, 0], ["Al", "3g", 0.7633, 0, 0.5], ["Ge", "2d", "1/3", "2/3", 0.5]], "relaxed_in": "r²SCAN", "starting_structure": "a calculated one from the Alexandria database"}, "ground_state": {"method": "r²SCAN", "program": "dft", "energy_above_hull_meV_per_atom": 0, "magnetic_order": "none"}, "notes_on_the_results": {"notes": ["The free electrons' plasma energy is 3.52 eV (3.8 across c and 2.9 along c). The plasmon is given for light polarised across c, where the crystal conducts best. That polarisation's ε₁ first rises through zero at 0.80 eV, but with an ε₂ of 21 that is too damped to count as a plasmon. The lowest zero that is sharp, or has little loss, is the plasmon at 16.01 eV.", "Up to 8 eV, the mean ε₂ of the transitions between bands has a local peak of 29 at 1.3 eV. For light polarised across c, the ε₂ of the transitions between bands is already over 1 at 0.3 eV, the lowest energy that is looked at, so no onset is given. A clear window, in which it stays under 1 just above the plasmon, is looked for only where the plasmon lies under 5 eV.", "At 633 nm, depending on the polarisation, it reflects 59% across c and 51% along c, a contrast of 8 points.", "The absorption of a small sphere of it in water has no strong, clear peak between 0.5 and 5 eV, but rises to 53 μm² per μm³ by 5 eV. The sphere's plasmon needs ε₁ near −3.5 and a small ε₂.", "From 2.69 eV to 3.77 eV, ε₁ is negative for one polarisation and positive for another, and that is the widest of several such stretches. But to count as hyperbolic it has to be larger in size than ε₂ in both, and no such range is 0.05 eV wide. Within that stretch it comes nearest at 3.04 eV, where ε is −4.4 + 15i across c and 6.3 + 13i along c."]}, "run_times": {"this_property": ["r²SCAN single point with independent-particle optics (9 atoms, 539 k-points, 62 empty bands): 31 min on 4 vCPUs (AMD EPYC)."]}}